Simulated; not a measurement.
{"formula": "Na5NpO4", "space_group": "C2/m", "property": "orbital make-up of the electronic states", "method": {"name": "r²SCAN+U (U = 1 eV on Np), with Löwdin's projections of the states", "program": "dft", "known_error": "We haven't tested it with a U on an f shell, and without a U another choice of orbitals often changes a share by 10 to 60% of itself, and typically moves a centre by 0.1 eV, or by 0.3 for an early metal's d and 0.7 for a metal's p."}, "notes": ["The DFT code projects the states on free atoms' orbitals, made orthogonal by Löwdin's method, and our own script averages over energy, so counts and shares are approximate.", "A shell's centre is the mean energy of the middle 80% of its filled states, over all its element's atoms, and its marks are the means around their 10% and 90% points. Its count includes its share of the bonds, so a formally empty shell has one too.", "What a shell has below the lowest energy that is counted, as in the 2s bands of N, O and F, is left out, so its count can be short.", "Energies are from the valence-band top, and states are counted down to −12 eV. A shell may have gaps between its marks, so its centre is a mean and needn't be a level. Weight in a distant band can pull a mark far out, and the centre too.", "The U lowers the filled states of the shell that it acts on and raises the empty ones, so these figures depend on its size.", "In reality the 5f states of Np are much changed by spin–orbit coupling and by correlation, which are left out, so their figures are only a rough guide.", "The shares of the highest filled and the lowest empty state are means over any states that are degenerate with them. Those within 0.3 eV can differ, since a flatter band nearby can outweigh that state.", "The d shell of Np is wide enough to take in part of the neighbours' states, so its weight in the filled states can be too high.", "The remaining notes are on the crystal's structure and ground state.", "The ground state's moments on neptunium are the spins alone, without the orbital moments that spin–orbit coupling brings. The real moments on neptunium, and their order, may be quite different, or they may vanish.", "r²SCAN+U can choose the wrong magnetic order, or give one to a crystal that really has none."], "caution": "Some of these results are doubtful; see the notes after them.", "values": {"filled_shells": {"Np 6d": {"electrons_per_atom": 1.6, "centre_eV": -3.95, "lower_mark_eV": -4.5, "upper_mark_eV": -2.9}, "Np 5f": {"electrons_per_atom": 3.8, "centre_eV": -1.18, "lower_mark_eV": -3.3, "upper_mark_eV": -0.4}, "O 2p": {"electrons_per_atom": 5.0, "centre_eV": -3.13, "lower_mark_eV": -4.2, "upper_mark_eV": -2.2}}, "shares_within_0.3_eV_of_the_valence_band_top_percent": {"O 2p": 16, "Np 5f": 14, "Np 6d": 1, "the rest": 70}, "shares_within_0.3_eV_of_the_conduction_band_bottom_percent": {"O 2p": 9, "Np 5f": 4, "Np 6d": 1, "the rest": 86}, "shares_of_the_highest_filled_state_percent": {"O 2p": 12, "Np 5f": 2, "Np 6d": 1, "the rest": 85}, "shares_of_the_lowest_empty_state_percent": {"O 2p": 10, "Np 5f": 2, "Np 6d": 1, "the rest": 87}}, "structure": {"cell": {"a": 14.421, "b": 3.495, "c": 6.839, "beta": 99.77}, "sites": [["Na", "2a", 0, 0, 0], ["Na", "4i", 0.3216, 0, 0.6349], ["Na", "4i", 0.3396, 0, 0.2048], ["Np", "2c", 0, 0, 0.5], ["O", "4i", 0.1531, 0, 0.5729], ["O", "4i", 0.4945, 0, 0.7263]], "relaxed_in": "r²SCAN+U (U = 1 eV on Np)", "starting_structure": "a calculated one from the Alexandria database"}, "ground_state": {"method": "r²SCAN+U", "program": "dft", "energy_above_hull_meV_per_atom": 37, "magnetic_order": "antiferromagnetic"}, "notes_on_the_results": {"notes": ["The rest of the states lies in shells that aren't named, such as most elements' outer s, or in no orbital, as between the atoms. At the valence-band top and conduction-band bottom it is so large that the named shells are a poor description. Most metals' empty p shells aren't projected on, so their neighbours' counts and shares take in part of that weight.", "The remaining notes are on the crystal's structure and ground state.", "The electrons with a U may settle in several states, and this is the lowest that a search found in this cell."]}, "run_times": {"this_property": ["r²SCAN+U single point with density of states (20 atoms, 100 k-points, 648-point k-mesh for the density of states, spin-polarised): 5.8 min on 16 vCPUs (Intel Xeon)."]}}